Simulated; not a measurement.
{"formula": "Zn4B6O12Te", "space_group": "I-43m", "property": "band gap", "method": {"name": "HSE06, without phonons or spin–orbit coupling, but for the values that name the coupling", "program": "dft"}, "notes": ["The change that spin–orbit coupling makes to the gap is from HSE06 made self-consistent with it."], "structure": {"cell": {"a": 7.751}, "sites": [["Zn", "8c", 0.1872, 0.1872, 0.1872], ["B", "12d", 0.25, 0.5, 0], ["O", "24g", 0.145, 0.145, 0.4334], ["Te", "2a", 0, 0, 0]], "relaxed_in": "r²SCAN", "starting_structure": "a guess, made by putting other elements into another crystal's structure, and relaxing or resizing it with learned potentials"}, "values": {"band_gap_eV": 6.05, "gap_type": "direct", "valence_top_at": "Γ", "conduction_bottom_at": "Γ", "least_direct_gap_eV": 6.05, "band_gap_with_spin_orbit_eV": 5.9, "least_direct_gap_with_spin_orbit_eV": 5.9}, "ground_state": {"method": "r²SCAN", "program": "dft", "energy_above_hull_meV_per_atom": 1, "band_gap_eV": 5.12, "band_gap_with_spin_orbit_eV": 5.0, "magnetic_order": "none"}, "notes_on_the_results": {"on_the_method": {"known_error": "In our tests on 19 crystals other than halides to which it gave over 6 eV, HSE06 missed the measured gap, mostly an edge of absorption, by 0.65 eV on average, and was usually too narrow."}}, "run_times": {"this_property": ["HSE06 single point with band energies (23 atoms, 3×3×3 k-mesh, bands at 4 k-points): 34 s on 16 vCPUs (AMD EPYC).", "HSE06 single point (23 atoms, 3×3×3 k-mesh): 14 s on 16 vCPUs (AMD EPYC).", "HSE06+SOC single point (23 atoms, 3×3×3 k-mesh): 1.8 min on 16 vCPUs (AMD EPYC).", "Together these used 42 vCPU-minutes."]}}